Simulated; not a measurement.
{"formula": "La4BiSe3", "space_group": "I4/mmm", "property": "optical response and colour of a metal", "method": {"name": "r²SCAN+rVV10", "program": "dft", "known_error": "In our tests on 21 metals, its reflectance near 633 nm missed the measured one by 4 percentage points in the median, but by 19 to 28 in copper, TiN and AuAl₂, and in an earlier test by 38 in VN."}, "notes": ["The spectrum is that of independent particles, without local fields or spin–orbit coupling. The free electrons' damping isn't calculated, but taken as 0.1 eV. The transitions between bands are smeared by 0.1 eV, and their lifetimes, which would smooth peaks and dips, are left out.", "A reflectance is a flat surface's at normal incidence, and the colour is that of its mirror reflection in daylight. They and ε are means over polarisations. The film is free-standing and has that mean ε, and the sunlight is AM1.5G. The sphere is far smaller than the wavelength, and a value for a range is a mean over photon energy. The dip is the lowest clear local minimum from 390 to 750 nm, and its place is only rough.", "r²SCAN+rVV10 misplaces the f levels of La, so the transitions from or to them are unreliable.", "The lowest plasmon is taken as the first energy at which ε₁ rises through zero with an ε₂ under 2, or under 5 if that zero is sharp. The strongest peak of energy loss can lie far higher."], "caution": "The crystal's structure or ground state is in some doubt; see the notes after the results.", "values": {"unscreened_plasma_energy_of_free_electrons_eV": 4.3, "least_unscreened_plasma_energy_over_polarisations_eV": 3.91, "polarisation_of_plasmon_and_onset": "across c", "lowest_plasmon_eV": 1.59, "interband_onset_eV": null, "width_of_clear_window_above_plasmon_eV": 0.0, "reflectance_percent": {"450 nm": 23, "550 nm": 23, "633 nm": 20, "650 nm": 18}, "permittivity_at_633_nm": {"ε1": 3.6, "ε2": 3.8}, "dip_in_reflectance": {"wavelength_nm": 720, "reflectance_percent": 13}, "interband_ε2": {"0.5 eV": 10, "0.75 eV": 3.4, "1 eV": 2.0, "1.25 eV": 1.6, "1.5 eV": 2.0, "2 eV": 3.8, "3 eV": 4.8, "5 eV": 7.5}, "colour_CIELAB": {"L*": 54, "a*": -1, "b*": -1, "C*": 2}, "sunlight_absorbed_by_an_opaque_piece_percent": 56, "daylight_through_a_10_nm_film_percent": 63, "width_of_hyperbolic_range_eV": 0.0, "absorption_of_a_small_sphere_in_water_um2_per_um3": {"400 to 700 nm": 15, "700 to 1350 nm": 23}, "mean_interband_ε2_from_800_to_2500_nm": 3.0}, "structure": {"cell": {"a": 6.245, "c": 12.43}, "sites": [["La", "4c", 0, 0.5, 0], ["La", "4e", 0, 0, 0.2581], ["Bi", "2a", 0, 0, 0], ["Se", "2b", 0, 0, 0.5], ["Se", "4d", 0, 0.5, 0.25]], "relaxed_in": "r²SCAN+rVV10", "starting_structure": "a calculated one from the Alexandria database"}, "ground_state": {"method": "r²SCAN+rVV10", "program": "dft", "energy_above_hull_meV_per_atom": 44, "magnetic_order": "none"}, "notes_on_the_results": {"notes": ["The free electrons' plasma energy is 4.30 eV (4.5 across c and 3.9 along c). The plasmon is given for light polarised across c, where the crystal conducts best. With the transitions between bands, the lowest plasmon lies at 1.59 eV, where that polarisation's ε₁ rises through zero and ε₂, with the free electrons' part, is 2.3. With such a loss a zero counts only if its width is under a fifth of its energy, and this one's width is 0.32 eV. By axis, the lowest plasmons are: 1.59 eV across c and none under 8 eV (a zero at 1.64 eV is too damped) along c.", "Up to 8 eV, the mean ε₂ of the transitions between bands has local peaks of 10 at 5.7 eV and 7.7 at 7.2 eV. For light polarised across c, the ε₂ of the transitions between bands is already over 1 at 0.3 eV, the lowest energy that is looked at, so no onset is given. It is over 1 at the plasmon, so no clear window, in which it would stay under 1, opens there.", "Between 0.5 and 5 eV, a small sphere of it in water absorbs with its most prominent peak at 1.38 eV, where its cross-section for each volume is 55 μm² per μm³ and ε is −3.1 + 2.6i for the polarisation that absorbs most. The sphere's plasmon needs ε₁ near −3.5 and a small ε₂.", "From 5.82 eV to 6.29 eV, ε₁ is negative for one polarisation and positive for another, and that is the widest of several such stretches. But to count as hyperbolic it has to be larger in size than ε₂ in both, and no such range is 0.05 eV wide. Within that stretch it comes nearest at 6.00 eV, where ε is −1.0 + 8.3i across c and 0.85 + 8.5i along c.", "The remaining notes are on the crystal's structure and ground state.", "Another structure of this formula, one from Alexandria in space group Pmmm, lies 8 meV per atom below the crystal."]}, "run_times": {"this_property": ["r²SCAN+rVV10 single point with independent-particle optics (8 atoms, 245 k-points, 170 bands, k·p interpolation between the k-points): 2.4 min on 4 vCPUs (Intel Xeon)."]}}